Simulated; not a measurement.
{"formula": "Na3SbS4", "space_group": "P-42_1c", "property": "relaxed structure and ground state", "method": {"name": "vdW-DF2", "program": "VASP 6.6.1", "in_general": "The crystal is relaxed with density functional theory in VASP, a plane-wave PAW code, using vdW-DF2, a nonlocal van der Waals functional, with spin. DFT starts from a learned potential's guess (PET-MAD or PET-OMat) where that lies near the starting structure, and from the starting structure too where the guess goes far. A few collinear magnetic orders are tried wherever a moment survives, and the relaxation keeps the starting symmetry unless such an order lowers it. All this is at 0 K, for perfectly ordered crystals, without zero-point energy, spin–orbit coupling or a Hubbard U. VASP gives the energies, forces and stresses, and our own optimiser moves the atoms and the cell, with the stress corrected for the finite cutoff."}, "values": {"volume_Å3_per_atom": 25.03, "density_g_per_cm3": 2.65, "formation_energy_eV_per_atom": -0.893, "band_gap_eV": 1.58, "least_direct_gap_eV": 1.58, "magnetic_order": "none"}, "structure": {"cell": {"a": 7.283, "c": 7.551}, "sites": [["Na", "2a", 0, 0, 0], ["Na", "4d", 0, 0.5, 0.0943], ["Sb", "2b", 0, 0, 0.5], ["S", "8e", 0.1715, 0.2126, 0.32]], "relaxed_in": "vdW-DF2", "starting_structure": "a measured one from the Crystallography Open Database", "before_relaxation": {"space_group": "P-42_1c", "cell": {"a": 7.165, "c": 7.29}, "sites": [["Na", "2a", 0, 0, 0], ["Na", "4d", 0, 0.5, 0.0601], ["Sb", "2b", 0, 0, 0.5], ["S", "8e", 0.1724, 0.2056, 0.3171]]}}, "measured": ["Measured at an unlisted temperature: a = 7.165 Å and c = 7.290 Å (Gamo et al., ACS Applied Energy Materials, 2021; COD 4518779). The relaxed volume is 7.0% larger. In the measured cell, the relaxed fractional coordinates put every atom within 0.25 Å of its measured place."], "notes_on_the_results": {"notes": ["Relaxed Na₃SbS₄: space group P-42_1c, 16 atoms in the primitive cell, 25.03 Å³ per atom, 2.65 g/cm³", "Neighbours: Na1 has 8 S (4 at 3.13 and 4 at 3.46 Å) [NaS₈ triangular dodecahedron]. Na2 has 6 S (2 at 2.92, 2 at 2.97 and 2 at 3.20 Å). Sb has 4 S at 2.41 Å [SbS₄ tetrahedron]. S has 1 Sb at 2.41 Å and 5 Na at 2.92 to 3.46 Å. The shortest Na–Na distance is 3.71 Å and Na–Sb 3.71 Å.", "Formation energy: −0.893 eV per atom, from bcc Na (space group Im-3m), rhombohedral Sb (space group R-3m) and orthorhombic S₈ (space group Fddd).", "Magnetism: no moments survive from a start with parallel spins.", "Band gap (vdW-DF2): 1.58 eV, direct, at Γ."]}, "run_times": {"this_calculation": ["VASP, vdW-DF2 single point, 2 runs (16 atoms): 29 s (3×3×3 k-mesh, spin-polarised, light settings) and 63 s (48 k-points) on 32 vCPUs (AMD EPYC).", "The learned potential PET-OMat, finite-difference Hessian to precondition DFT's relaxation (16 atoms): 18 s on 4 vCPUs (AMD EPYC).", "VASP, vdW-DF2 relaxation (16 atoms, 3×3×3 k-mesh, 4 steps): 2.0 min on 32 vCPUs (AMD EPYC).", "VASP, vdW-DF2 single point with band energies (16 atoms, 36 k-points, bands at 27 k-points): 62 s on 32 vCPUs (AMD EPYC).", "Together these used 2.4 vCPU-hours."]}}